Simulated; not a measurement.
{"fragment": "Ru(cyclo[CH2CHCHCHCHCH])(CO)3", "formula": "RuC9H7O3", "face": "CsCl-type RuSi(110)", "about": "Part of a network of reactions for the thermal atomic layer deposition of RuSi on itself. The slab was cut from the crystal at rev-vdW-DF2's lattice (a = 2.931 Å), and is 6.3 Å thick, with its lowest 50% of atoms held and Ru and Si outermost. In rev-vdW-DF2 it had the lowest surface energy of 8 endings of 5 low-index faces that aren't polar, each in its smallest cell, at chemical potentials midway between those of the film's equilibria with its two neighbouring solids. In rev-vdW-DF2's tests of this slab with Cl, CO and an adatom, a finer k-mesh than the energies' moved an energy of adsorption by up to 0.03 eV (1.5%), a wider cell (where the site was the same) by 0.02 eV (1.1%), and more held layers by 0.04 eV (2.2%), where the percentages are of those energies' mean size. The film is taken to be this form of the crystal, though it may grow in another, or be amorphous.", "method": "Plane-wave PAW DFT. rev-vdW-DF2 made the structures and vibrations, from starts that learned potentials proposed, and r²SCAN+rVV10, optB88-vdW and RPBE are single points on those structures. optB88-vdW is close kin to rev-vdW-DF2, so their agreement shows little, and RPBE has no dispersion, so it binds large fragments too weakly. A star marks what is adsorbed. Each fragment is alone in its cell on a clean face, where a film that grows is crowded and rough. Energies are electronic, with no zero-point energy unless they say so. The slab is Ru56Si56, with its lowest 56 atoms held, in a cell of 1.70 nm² by 25 Å, with a dipole correction. Its k-mesh is 2×2 shifted for structures and 3×3 for energies, which are extrapolated from a Gaussian smearing of 0.2 eV. Each energy had a search for lower electronic states. rev-vdW-DF2's also tested for a magnet, and the other methods have spin only where it found one. Free molecules and solids were relaxed in rev-vdW-DF2 too, in cells and meshes of their own, and each method has one cutoff for them and the slab. Atoms count as bonded within 1.22 times the sum of their covalent radii plus 0.1 Å, and hollows of different stacking aren't told apart. Wavenumbers are with the slab held still, so by the reduced mass the stretch of a bond to one of its atoms is too low, by up to about half where that atom is much the lighter.", "search": "The learned potential PET-MAD relaxed 112 starts, which were made by docking it at random sites. It then tried 96 changes to the lowest. Another learned potential relaxed 144 more starts. DFT relaxed 4 of the proposed structures.", "known_errors": ["Against 9 binding energies of H, O and small molecules on Ru, Rh and Ir, derived from measurements, the mean absolute error was 0.33 eV (29% of the mean size) in rev-vdW-DF2, 0.49 (43%) in r²SCAN+rVV10, 0.33 (29%) in optB88-vdW and 0.29 (25%) in RPBE. In rev-vdW-DF2, all of them were too strong. RPBE's error is mostly that of NH₃ and two alkanes, which it binds too weakly or not at all. In rev-vdW-DF2, 7 differences between them of over 0.2 eV (0.61 on average) were 25% off, and 100% had the right sign. So rev-vdW-DF2 missed our pass mark (0.2 eV and 25%, with differences under 50% off and 85% right in sign). Trends between faces are barely tested. No measured case had a halogen, a precursor or a large ligand, or was on Mo or a compound.", "In all 26 whole reactions that were checked against tabulated enthalpies (of metal halides, carbonyls and RuO₄), all four methods put the way from the gaseous precursor to the film too far uphill, by a mean 1.6 to 1.9 eV a molecule (47% to 57% of the mean size). Their spread doesn't show this error, and how it's shared among the steps is unknown.", "A random 75 early fragments were searched again, about three times as hard and from another seed. In rev-vdW-DF2 that found a state over 0.1 eV lower (3% of a mean formation energy) in 6 of them, by at most 0.8 eV. The larger ones among them had had about 50 to 65 starts on PET-MAD, where later ones have 112."], "first_starts_that_became_something_else_on_PET-MAD": {"Ru(cyclo[CH2CHCHCHCHCH])(CO)2* + CO*": 51, "Ru(cyclo[CH2CHCHCHCHCH])(OCCO)(CO)*": 4, "Ru([O][C]12[CH][CH][CH2][CH]1[CH][CH]2)(CO)2*": 2, "Ru(cyclo[C(O)CHCH2CHCHCHCH])(CO)2*": 1, "others": 5}, "formation_energy_eV": {"reaction": "Ru(solid) + 9 CH4(g) + 3 H2O(g) → Ru(cyclo[CH2CHCHCHCHCH])(CO)3* + 17.5 H2(g)", "rev-vdW-DF2": 10.43, "r²SCAN+rVV10": 11.91, "optB88-vdW": 10.2, "RPBE": 13.85, "range": "3.65 eV, 31% of their mean size (1.71 eV without RPBE)", "signs": "agree"}, "in_rev-vdW-DF2": {"bonded": "Ru to 2 Ru and 1 Si; C to 1 Ru (×6)", "bonds_to_the_slab_Å": {"Ru1–Si(s)": [2.29], "Ru1–Ru(s)": [2.8, 2.89], "C2–Ru(s)": [2.34], "C4–Ru(s)": [2.43], "C11–Ru(s)": [2.4], "C13–Ru(s)": [2.29], "C15–Ru(s)": [2.08], "C19–Ru(s)": [1.96]}, "own_bonds_Å": {"C2–C4": 1.41, "Ru1–C6": 2.25, "C4–C6": 1.47, "C6–C8": 1.54, "C8–C11": 1.52, "C2–C13": 1.47, "C11–C13": 1.4, "Ru1–C15": 2.06, "C15–O16": 1.18, "Ru1–C17": 1.9, "C17–O18": 1.16, "Ru1–C19": 2.19, "C19–O20": 1.18}, "bader_charge_e": -0.95, "bader_charges_e": {"Ru1": 0.2, "C2": -0.12, "C4": -0.08, "C6": -0.15, "C8": 0.02, "C11": -0.1, "C13": -0.11, "C15": 0.75, "O16": -1.1, "C17": 0.91, "O18": -1.11, "C19": 0.75, "O20": -1.09}, "work_function_eV": {"clean": 5.13, "with_it": 4.92}, "d_band_centre_of_the_bonded_atoms_when_clean_eV": -1.32, "largest_move_of_a_slab_atom_Å": 0.25, "wavenumbers_cm-1": "58 65 74 91 97 108 127 143 168 180 191 214 219 244 258 317 338 376 388 405 422 437 441 464 484 526 531 537 560 745 788 805 828 868 880 910 931 964 996 1077 1140 1171 1179 1262 1290 1326 1380 1402 1419 1474 1797 1828 1966 2863 2905 2947 3044 3053 3066 3069", "poses_and_their_eV_above_it_on_the_structures_mesh": [["Ru to 2 Ru and 1 Si; C to 1 Ru (×6)", 0.0], ["Ru to 2 Ru and 1 Si; C to 1 Ru (×5)", 0.08], ["Ru to 2 Ru and 2 Si; C to 1 Ru (×4)", 0.3], ["Ru to 2 Ru and 2 Si; C to 1 Ru (×3)", 0.47]], "structure_Å": "Ru1 0.00 0.00 2.00; C2 0.35 -4.20 2.12; H3 1.21 -4.86 2.28; C4 0.52 -2.84 2.44; H5 1.54 -2.54 2.68; C6 -0.56 -1.97 2.92; H7 -0.34 -1.68 3.96; C8 -1.98 -2.57 2.84; H9 -2.70 -1.93 2.29; H10 -2.41 -2.57 3.86; C11 -2.11 -4.00 2.35; H12 -3.04 -4.50 2.63; C13 -0.99 -4.82 2.16; H14 -1.03 -5.89 2.40; C15 0.23 2.04 2.06; O16 0.17 2.80 2.97; C17 1.61 -0.05 3.01; O18 2.58 0.01 3.64; C19 -2.13 0.47 1.97; O20 -2.69 0.65 2.99; Si(s) 0.74 -0.62 -0.08; Ru(s) 0.48 2.03 0.00; Ru(s) -1.95 0.36 0.02; Ru(s) 0.61 -3.18 0.03; Ru(s) -1.87 -4.65 0.05"}, "notes_on_the_results": {"doubts": ["It has a ring that lies on the slab, and holds its Ru by only one carbon, so it's well on the way to splitting."]}, "run_times": ["a search for a fragment's poses with the learned potential PET-MAD (132 atoms): 1,533 s on 16 vCPUs (AMD EPYC).", "relaxations with a learned potential, and not DFT (132 atoms): 24 s on one shared H100.", "rev-vdW-DF2 relaxation of a slab, 5 runs (112 to 132 atoms): 51 to 365 s each on 16 vCPUs (AMD EPYC).", "rev-vdW-DF2 single point on a slab, with a search for lower electronic states, 4 runs (112 to 132 atoms): 32 to 483 s each on 16 vCPUs (AMD EPYC).", "r²SCAN+rVV10 single point on a slab, with a search for lower electronic states, 2 runs (112 to 132 atoms): 232 to 309 s each on 16 vCPUs (AMD EPYC).", "optB88-vdW single point on a slab, with a search for lower electronic states, 2 runs (112 to 132 atoms): 64 to 120 s each on 16 vCPUs (AMD EPYC, Intel Xeon).", "RPBE single point on a slab, with a search for lower electronic states, 2 runs (112 to 132 atoms): 51 to 67 s each on 16 vCPUs (AMD EPYC).", "rev-vdW-DF2 force constants of an adsorbate by finite differences in the DFT code, 4 runs (132 atoms): 759 to 1,135 s each on 16 vCPUs (AMD EPYC, Intel Xeon)."]}